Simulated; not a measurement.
{"formula": "Ag4Sb3S8", "space_group": "R-3m", "property": "relaxed structure and formation energy", "method": {"name": "r²SCAN", "program": "dft", "known_error": "On compounds other than oxides and halides in our tests, it missed measured formation enthalpies by 0.06 eV per atom and volumes by 1.6% on average. Its competing phases and elements may have used any of our builds. Put on one zero, their energies agreed within 0.13 meV per atom in nine of ten, but about one magnetic run in fifty ended in another state."}, "notes": ["A learned potential took the relaxation's first steps, and DFT finished it. No distortion of lower symmetry was looked for, except any that an order of spins or orbitals brings, so the crystal may be unstable against one.", "The values with spin–orbit coupling rest on a further run, with no atom moved. All the others leave it out.", "The hull is built from a list of measured and predicted phases of these elements, in the same method. Most of those were relaxed by a learned potential and then loosely by DFT, which in a few left the potential's cell as it was.", "In our tests the cohesive energies of 22 transition metals missed by 0.4 eV per atom on average, and a compound carries its elements' errors in proportion.", "The states at the Fermi level are averaged over about 0.1 eV.", "A label such as Ag1 counts that element's sites, in the structure's order.", "The formation energy is relative to fcc Ag, rhombohedral Sb and orthorhombic S₈.", "Our list of phases has no other structure of this formula, so none was compared."], "values": {"formation_energy_eV_per_atom": -0.121, "energy_above_hull_meV_per_atom": 106, "cohesive_energy_eV_per_atom": 2.97, "band_gap_eV": 0.0, "states_at_fermi_level_per_eV_per_atom": 0.74, "unenhanced_sommerfeld_coefficient_mJ_per_K2_per_mol_of_atoms": 1.73, "density_g_per_cm3": 5.17, "volume_Å3_per_atom": 22.53, "magnetic_order": "none", "formation_energy_with_spin_orbit_eV_per_atom": -0.114, "band_gap_with_spin_orbit_eV": 0.0, "states_at_fermi_level_with_spin_orbit_per_eV_per_atom": 0.73, "dimensions_of_bonding": 3, "is_polar": false, "nearest_neighbours_Å": {"Ag–S": 2.41, "Sb–S": 2.68, "Ag–Ag": 2.74}, "neighbours": {"Ag1": "6 S at 2.73 Å [AgS₆ octahedron, angles 83 to 97°]", "Ag2": "2 Ag at 2.74 Å and 6 S at 2.81 Å [AgS₆ octahedron]", "Ag3": "4 S (1 at 2.41 and 3 at 2.58 Å) and 1 Ag at 2.74 Å [AgS₄ tetrahedron, angles 102 to 117°]", "Sb": "6 S at 2.68 Å [SbS₆ octahedron, angles 86 to 94°]", "S1": "1 Ag at 2.41 Å and 3 Sb at 2.68 Å", "S2": "3 Ag (1 at 2.58, 1 at 2.73 and 1 at 2.81 Å) and 2 Sb at 2.68 Å"}, "shortest_distances_of_other_pairs_Å": {"Ag–Sb": 3.82, "Sb–Sb": 3.82}, "lowest_mixture_of_other_formulas": [{"formula": "AgSbS2", "space_group": "C2/c", "share_of_atoms": 0.8, "formation_energy_eV_per_atom": -0.264, "structure_is_from": "the Materials Project"}, {"formula": "AgS2", "space_group": "Pa-3", "share_of_atoms": 0.2, "formation_energy_eV_per_atom": -0.08, "structure_is_by_analogy": true}], "energy_above_that_mixture_meV_per_atom": 106}, "structure": {"cell": {"a": 7.645, "c": 20.037}, "sites": [["Ag", "3a", 0, 0, 0], ["Ag", "3b", 0, 0, 0.5], ["Ag", "6c", 0, 0, 0.363], ["Sb", "9d", 0.5, 0, 0.5], ["S", "6c", 0, 0, 0.2428], ["S", "18h", 0.1587, 0.8413, 0.0874]], "relaxed_in": "r²SCAN", "before_relaxation": {"source": "a calculated one from the Alexandria database", "space_group": "R-3m", "cell": {"a": 7.7, "c": 20.177}, "sites": [["Ag", "3a", 0, 0, 0], ["Ag", "3b", 0, 0, 0.5], ["Ag", "6c", 0, 0, 0.3625], ["Sb", "9d", 0.5, 0, 0.5], ["S", "6c", 0, 0, 0.2425], ["S", "18h", 0.1586, 0.8414, 0.0872]]}}, "notes_on_the_results": {"notes": ["Through its 6 S, Ag1 shares edges with 6 Sb, and corners with 12 Ag (Ag–S–Ag 114 to 175°). Through its 6 S, Ag2 shares faces with 2 Ag, edges with 6 Sb, and corners with 6 Ag (Ag–S–Ag 175°). Through its 4 S, Ag3 shares a face with 1 Ag, and corners with 3 Ag (Ag–S–Ag 114°) and 9 Sb. Through its 6 S, Sb shares edges with 4 Ag and 4 Sb, and corners with 6 Ag.", "No lower state came from starting with parallel spins."]}, "run_times": {"relaxation_and_ground_state": ["The learned potential PET-MAD, first guess at the structure, which DFT may not use (15 atoms): 10 s on 4 vCPUs (Intel Xeon).", "r²SCAN single point, 4 runs (15 atoms): from 10 s (100 k-points, light settings) to 20 s (100 k-points, spin-polarised, light settings) on 4 vCPUs (AMD EPYC), summing to 60 s.", "r²SCAN single point (15 atoms, 320 k-points): 7 s on 16 vCPUs (AMD EPYC).", "r²SCAN relaxation (15 atoms, 5×5×5 k-mesh, 5 steps): 9 s on 16 vCPUs (AMD EPYC).", "r²SCAN single point with band energies (15 atoms, 5×5×5 k-mesh, bands at 90 k-points): 15 s on 16 vCPUs (AMD EPYC).", "r²SCAN single point with density of states (15 atoms, 4×4×4 k-mesh, 8×8×8 k-mesh for the density of states): 12 s on 16 vCPUs (AMD EPYC).", "r²SCAN+SOC single point with density of states (15 atoms, 4×4×4 k-mesh, 8×8×8 k-mesh for the density of states): 30 s on 16 vCPUs (AMD EPYC).", "Together these used 24 vCPU-minutes."]}}